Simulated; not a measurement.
{"formula": "NbPt12Sn3", "space_group": "P4/mmm", "property": "orbital make-up of the electronic states", "method": {"name": "r²SCAN, with Löwdin's projections of the states", "program": "our DFT code", "known_error": "In our tests on 61 crystals, our DFT code and VASP agreed within 0.05 eV on a centre and 1 point on a share nine times in ten, but another choice of orbitals often changes a share by 10 to 60% of itself, and typically moves a centre by 0.1 eV, or by 0.3 for an early metal's d and 0.7 for a metal's p."}, "notes": ["Our DFT code projects the states on free atoms' orbitals, made orthogonal by Löwdin's method, and our own script averages over energy, so counts and shares are approximate.", "A shell's centre is the mean energy of the middle 80% of its filled states, over all its element's atoms, and its marks are the means around their 10% and 90% points. Its count includes its share of the bonds, so a formally empty shell has one too.", "Energies are from the Fermi level, and states are counted down to −12 eV, or −17 for Nb 4d, Sn 5s and Sn 5p. A shell may have gaps between its marks, so its centre is a mean and needn't be a level. Weight in a distant band can pull a mark far out, and the centre too.", "Densities of states are of both spins, and are converged to about 5%, except beside narrow peaks and in dips. Those at the Fermi level are averaged over about 0.1 eV, so beside a steep edge they take in its tail.", "The rest of the states lies in shells that aren't named, such as most elements' outer s, or in no orbital, as between the atoms. Most metals' empty p shells aren't projected on, so their neighbours' counts and shares take in part of that weight.", "These states are calculated without spin–orbit coupling, which would split Pt 5d and Sn 5p."], "values": {"filled_shells": {"Nb 4d": {"electrons_per_atom": 4.0, "centre_eV": -4.46, "lower_mark_eV": -7.1, "upper_mark_eV": -1.7}, "Pt 5d": {"electrons_per_atom": 9.0, "centre_eV": -3.91, "lower_mark_eV": -6.4, "upper_mark_eV": -1.5}, "Sn 5s": {"electrons_per_atom": 1.4, "centre_eV": -8.71, "lower_mark_eV": -11.1, "upper_mark_eV": -1.9}, "Sn 5p": {"electrons_per_atom": 2.5, "centre_eV": -5.66, "lower_mark_eV": -8.1, "upper_mark_eV": -2.3}}, "states_at_the_fermi_level_per_eV_per_atom": 0.29, "mean_states_per_eV_per_atom_in_ranges_from_the_fermi_level": {"−1.5 to 0 eV": 0.44, "−0.3 to 0 eV": 0.19, "0 to 0.3 eV": 0.62, "0 to 1.5 eV": 0.66}, "shares_at_the_fermi_level_percent": {"Pt 5d": 54, "Nb 4d": 26, "Sn 5p": 15, "Sn 5s": 1, "the rest": 5}, "states_at_the_fermi_level_per_eV_per_atom_of_its_element": {"Nb 4d": 1.18, "Pt 5d": 0.21, "Sn 5s": 0.008, "Sn 5p": 0.23}}, "structure": {"cell": {"a": 4.006, "c": 16.13}, "sites": [["Nb", "1a", 0, 0, 0], ["Pt", "1c", 0.5, 0.5, 0], ["Pt", "1d", 0.5, 0.5, 0.5], ["Pt", "2h", 0.5, 0.5, 0.2458], ["Pt", "4i", 0, 0.5, 0.1184], ["Pt", "4i", 0, 0.5, 0.374], ["Sn", "1b", 0, 0, 0.5], ["Sn", "2g", 0, 0, 0.2518]], "relaxed_in": "r²SCAN", "starting_structure": "a calculated one from the Alexandria database"}, "ground_state": {"method": "r²SCAN", "program": "our DFT code", "energy_above_hull_meV_per_atom": 13, "magnetic_order": "none"}, "notes_on_the_results": {"notes": ["Within 1.5 eV of the Fermi level the density of states, per eV and atom and averaged over about 0.1 eV, is highest (0.93) at +0.85 eV. It stays above half of that from +0.08 to +1.18 eV. Within 1.5 eV of the Fermi level it is lowest (0.17) at −0.15 eV."]}, "run_times": {"this_property": ["Our DFT code, r²SCAN single point with density of states (16 atoms, 243 k-points, 1,024-point k-mesh for the density of states): 48 s on 16 vCPUs (Intel Xeon)."]}}